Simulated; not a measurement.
{"film": "amorphous CaMgSi₂O₆", "gas": "N₂", "method": "Plane-wave PAW DFT in VASP 6.6.1, at Γ, in fixed periodic cells with one neutral molecule or atom of the gas. The learned potential PET-MAD-S 1.6, with D3, proposed the sites and paths, and chose the optimiser's steps. Any structure here was then relaxed on r²SCAN+rVV10's own forces, with a cutoff of 400 eV and VASP's standard PAW datasets for most non-metals. Those settings also gave the vibrations, and leave multiple bonds such as N₂'s about 1% too long. Energies are single points at those structures, with more accurate datasets and a cutoff of 600 eV, in r²SCAN+rVV10, rev-vdW-DF2, PBE0-D3(BJ) and r²SCAN. The last lacks long-range dispersion, and any of them may prefer another site or path than the first's. Spin is assumed to be absent. Energies have no zero-point or thermal term, unless they say so.", "cells": "The film is modelled by 6 periodic cells, with no surface, which were chosen from 8 for a low energy, a wide gap and few dangling bonds. First the learned potential PET-MAD-S 1.6 quenched them from the melt at a median of about 70 K/ps, with springs to keep hot anions from pairing. r²SCAN, in an earlier build of our DFT code, then aged each by keeping whichever of over 100 local disturbances lowered it, and r²SCAN+rVV10 relaxed it to zero stress. This case tried 5 of them, with their atoms relaxed again in VASP.", "check_against_measurements": "This case has no verdict of its own. r²SCAN+rVV10's medians, with zero-point energy, were compared with measurements by marks that were set beforehand. Plain, melt-quenched amorphous SiO₂ passes, against silica glass. For He, Ne, H₂, O₂, Ar and N₂ the barriers to diffusion are off by 0.11 eV (14%) on average, and the permeabilities, at 200 to 1,000 °C, by a factor of 5. With Kr too, the permeabilities' activation energies are off by 0.16 eV (19%). Ar's barriers are too high, and O₂'s and N₂'s too low. SiO₂ of ordinary density that was built by bond switching is too open: its permeabilities are about 30 times too high, and their activation energies just miss their mark of 25%. A looser set of four barriers to diffusion, whose real films may differ from these cells, is off by 44%, and misses its mark of 35%. He's in amorphous ZrSiO₄ is within 1%, and water's is too low by under 10% in SiO₂ and by about a quarter in porous SiCOH, but H₂'s in hydrogenated carbon is six times too high. Against membranes that probably have pores or defects, with no mark, the activation energies of He and H₂ in SiC:H are six to eight times too high, and in the most methylated SiCOH, He's is about 20% too high and CO₂'s a third of the measured one. So a deposited film may pass a gas far more easily than these cells do.", "known_errors": "These are of the barrier to permeation in r²SCAN+rVV10, with percentages of the values' mean size. A case's cells scatter by 0.42 eV (37%) on average, as a standard deviation, so a median of five is itself rough. In cells of 22 films, nearly all of light elements, eight k-points or single points in a second code (our DFT code) each moved it by under 0.01 eV (under 1%) on average. Relaxing at the final settings moved it by 0.02 eV (1%), mostly through one cell that fell by a fifth. In the learned potential, eight copies of the cell with one molecule lowered it by 0.04 eV (3%) on average, and by up to 0.12 eV, in the 20 that converged. A harder search from another seed gave the same value, to 0.03 eV, in 24 of 28 cells, a lower one in two, a higher one in one, and no path in one. ", "film_alone": {"atoms_in_a_cell": {"Ca": 11, "Mg": 11, "O": 66, "Si": 22}, "density_g_per_cm3": 2.78, "median_gap_at_Γ_eV": {"r²SCAN+rVV10": 4.52, "rev-vdW-DF2": 3.96, "PBE0-D3(BJ)": 6.47, "r²SCAN": 4.63}}, "definitions": "A cell's path is the lowest that was found on which the gas can go on without end, in any one direction, through the periodic film. A window is a narrow place between two voids, and a top is a maximum of the energy along a path. The barrier to permeation is the highest top's energy minus the free gas's, and is negative where the whole path lies below that. The barrier to diffusion is that top's energy minus the cell's lowest site's, for a gas that has come to equilibrium among the sites. The gas has to stay whole, with no new covalent bond, though it may bind to a metal's ion, and H₂O, NH₃, HF and H₂ to any cation. Nothing here includes pinholes, cracks, grain boundaries, pores wider than a cell or transport after a reaction, any of which can carry far more in a real film. The potential searched the windows, dropping any hop in which the gas reacts, and it alone shows that a path joins up. DFT converged those of its tops that could be the highest, and their rivals, and then relaxed to both sides of the highest. A ring is a loop of the film's bonds at that top. The gas is followed in straight lines from the top to the minima on both sides, and may cross the smallest ring well before or after the top, which counts only if that ring is still whole. A larger ring is also named if one was found around the gas at the top. A top's lowest vibration is taken for the one along the path, and is left out. The gas's vibrations are harmonic, with the film held. One whose force constant is negative or under 0.05 eV/Å² is listed as soft, and is raised to that wherever it's used. The film's strain energy is that of its atoms as they stand, with the gas taken away, minus the relaxed film's. Two of the film's atoms count as bonded up to 0.33 Å beyond their covalent radii's sum, but not a metal to a metal, Si or Ge, nor two cations that only share an edge. A bond is listed as broken or made only if their distance also changes by more than 0.5 Å.", "cells_with_a_value": 5, "doubts": ["Some of these results are doubtful; see the notes after them."], "median_barrier_to_permeation_eV": {"r²SCAN+rVV10": 1.92, "rev-vdW-DF2": 2.11, "PBE0-D3(BJ)": 2.02, "r²SCAN": 2.22}, "methods_with_dispersion_agree_on_that": {"on_the_sign": true, "spread_eV": 0.19, "as_a_percent_of_r²SCAN+rVV10's": 10}, "median_barrier_to_diffusion_eV": {"r²SCAN+rVV10": 2.03, "rev-vdW-DF2": 2.07, "PBE0-D3(BJ)": 2.13, "r²SCAN": 2.05}, "r²SCAN+rVV10's_medians_with_the_gas's_zero-point_energy_eV": {"permeation": 1.99, "diffusion": 2.04}, "rough_permeability": {"about": "By transition-state theory at each cell's highest top alone: (kT/h) × (q_top/q_gas) × exp(−E/kT) × L²/(3V) ÷ RT. E is the barrier to permeation with no zero-point energy, L the path's repeat and V the cell's volume. q_top is the partition function of the gas's vibrations there, less the lowest, and q_gas the free ideal gas's in a unit volume, both from the bottoms of their wells. Every method takes r²SCAN+rVV10's vibrations. For a dilute gas, the flux through a film is this times the difference in pressure, divided by the thickness. It leaves out other paths and tops, tunnelling, the film's own motion and any change in the film on heating. It's therefore uncertain by a power of ten at best, and by many where the barrier is high, the film is cold or the cells differ.", "median_log10_of_mol_per_m_s_Pa": {"25 °C": {"r²SCAN+rVV10": -48.8, "rev-vdW-DF2": -52.0, "PBE0-D3(BJ)": -50.4, "r²SCAN": -53.9}, "200 °C": {"r²SCAN+rVV10": -36.4, "rev-vdW-DF2": -38.5, "PBE0-D3(BJ)": -37.5, "r²SCAN": -39.6}, "400 °C": {"r²SCAN+rVV10": -30.1, "rev-vdW-DF2": -31.5, "PBE0-D3(BJ)": -30.8, "r²SCAN": -32.3}, "900 °C": {"r²SCAN+rVV10": -23.6, "rev-vdW-DF2": -24.4, "PBE0-D3(BJ)": -24.0, "r²SCAN": -24.9}}, "r²SCAN+rVV10's_in_each_cell": {"25 °C": [-65.6, -71.7, -48.7, -48.8, -44.1], "200 °C": [-47.1, -51.0, -36.4, -36.4, -33.5], "400 °C": [-37.7, -40.5, -30.1, -30.1, -28.1], "900 °C": [-28.0, -29.8, -23.6, -23.6, -22.5]}}, "by_cell": {"cell 1": {"search": "The potential tried 71 windows and relaxed 121 hops among 68 sites, in 71,175 force calls. The path repeats after 11.1 Å. DFT was run at 1 of its 6 tops, and at 2 of rival paths.", "highest_top": {"energy_above_the_free_gas_eV": {"r²SCAN+rVV10": 2.91, "rev-vdW-DF2": 3.05, "PBE0-D3(BJ)": 3.02, "r²SCAN": 3.23}, "r²SCAN+rVV10": {"it_is": "a converged saddle", "zero-point_energy_above_the_free_gas's_eV": 0.06, "gas's_wavenumbers_per_cm": [190, 230, 310, 360, 2440], "gas's_bonds_Å": [1.115], "nearest_contacts_Å": "N···O 2.38, N···O 2.48, N···O 2.56, N···Ca 2.61, N···O 2.67, N···O 2.71", "gas's_Bader_charge": -0.09, "from_its_centre_to_the_untouched_film's_nearest_atom_Å": 1.46, "film's_largest_move_Å": "Mg 1.37", "film's_strain_energy_eV": 1.97, "film's_bonds_changed": {"broken": {"Ca–O": 4, "Mg–O": 1}, "made": {"Ca–O": 1, "Mg–O": 2}}, "gas's_atoms_from_its_centre_Å": "N -0.29 0.28 0.39; N 0.29 -0.28 -0.39", "film's_atoms_within_4_Å_of_that_centre": "O -1.56 0.16 -1.82; O 1.91 0.81 1.41; O 0.38 -1.37 2.23; Si 1.84 -0.81 1.83; Ca -2.58 -0.94 0.09; O 0.57 1.88 -1.94; Si -1.06 1.66 -2.08; O -0.96 -2.76 -0.25; O 2.42 -1.67 0.53; Si 1.43 2.35 1.68; O 0.51 3.14 0.65; Ca -1.65 2.71 1.01; Mg -0.97 -1.15 -3.06; O -3.27 1.05 0.78; Si 2.15 1.70 -2.25; O -1.83 2.79 -1.27; Mg -0.25 -3.24 1.47; O 3.16 1.62 -1.06; O 0.53 2.31 3.04; O 2.24 -2.44 -2.15; O 2.29 0.39 -3.23"}}, "barrier_to_diffusion_eV": {"r²SCAN+rVV10": 2.3, "rev-vdW-DF2": 2.19, "PBE0-D3(BJ)": 2.39, "r²SCAN": 2.32}, "the_step_across_that_top_in_r²SCAN+rVV10": {"gas's_move_Å": 4.4, "film's_largest_move_Å": 1.1, "smallest_ring_found_that_the_gas_passes_through": "Ca₂MgSi₃O₆", "top_above_the_minima_on_its_two_sides,_at_the_relaxations'_settings_eV": [1.99, 0.38]}}, "cell 2": {"search": "The potential tried 70 windows and relaxed 136 hops among 89 sites, in 86,327 force calls. The path repeats after 10.9 Å. DFT was run at 3 of its 4 tops, and at 2 of rival paths.", "highest_top": {"energy_above_the_free_gas_eV": {"r²SCAN+rVV10": 3.25, "rev-vdW-DF2": 3.2, "PBE0-D3(BJ)": 3.52, "r²SCAN": 3.59}, "r²SCAN+rVV10": {"it_is": "a converged saddle", "zero-point_energy_above_the_free_gas's_eV": 0.07, "gas's_wavenumbers_per_cm": [240, 300, 340, 380, 2380], "gas's_bonds_Å": [1.12], "nearest_contacts_Å": "N···O 2.34, N···Mg 2.35, N···Ca 2.38, N···O 2.40, N···O 2.47, N···Ca 2.51", "gas's_Bader_charge": -0.19, "from_its_centre_to_the_untouched_film's_nearest_atom_Å": 1.49, "film's_largest_move_Å": "O 1.24", "film's_strain_energy_eV": 1.83, "part_of_that_which_stays_once_the_film_is_relaxed_without_the_gas_eV": 0.11, "film's_bonds_changed": {"broken": {"Ca–O": 1, "Mg–O": 2}, "made": {"Mg–O": 2}}, "gas's_atoms_from_its_centre_Å": "N 0.12 -0.35 -0.42; N -0.12 0.35 0.42", "film's_atoms_within_4_Å_of_that_centre": "Mg 1.41 -0.70 1.86; O 2.01 1.08 1.08; O 0.68 -2.27 0.89; O -2.38 -0.67 -0.58; Ca -1.74 1.52 -1.08; O 0.16 2.65 -0.42; O -1.89 -0.34 2.16; Ca 1.14 -1.70 -2.09; Si -2.52 -1.16 0.96; Si 1.65 2.43 0.27; O 0.66 0.39 -2.98; O 2.97 -0.53 -1.49; Si -0.47 -3.38 0.98; O -2.02 -2.75 1.09; O 0.53 -0.18 3.58; Mg -2.34 -1.66 -2.31; O -1.98 0.06 -3.38; O 3.38 -1.80 0.81; Si -0.61 0.85 -3.80; O 2.57 2.83 -1.04"}}, "barrier_to_diffusion_eV": {"r²SCAN+rVV10": 2.72, "rev-vdW-DF2": 2.53, "PBE0-D3(BJ)": 2.78, "r²SCAN": 2.72}, "the_step_across_that_top_in_r²SCAN+rVV10": {"gas's_move_Å": 4.1, "film's_largest_move_Å": 1.7, "smallest_ring_found_that_the_gas_passes_through": "CaMgSi₃O₅", "top_above_the_minima_on_its_two_sides,_at_the_relaxations'_settings_eV": [0.5, 1.92]}}, "cell 3": {"search": "The potential tried 73 windows and relaxed 77 hops among 40 sites, in 48,499 force calls. The path repeats after 11.6 Å. DFT was run at 2 of its 10 tops, and at 4 of rival paths.", "highest_top": {"energy_above_the_free_gas_eV": {"r²SCAN+rVV10": 1.92, "rev-vdW-DF2": 2.11, "PBE0-D3(BJ)": 2.02, "r²SCAN": 2.22}, "r²SCAN+rVV10": {"it_is": "a converged saddle", "zero-point_energy_above_the_free_gas's_eV": 0.06, "gas's_wavenumbers_per_cm": [150, 220, 290, 340, 2450], "gas's_bonds_Å": [1.115], "nearest_contacts_Å": "N···Ca 2.47, N···O 2.47, N···O 2.53, N···Mg 2.55, N···O 2.56, N···O 2.61", "gas's_Bader_charge": -0.09, "from_its_centre_to_the_untouched_film's_nearest_atom_Å": 1.71, "film's_largest_move_Å": "O 1.00", "film's_strain_energy_eV": 1.45, "film's_bonds_changed": {"broken": {"Ca–O": 5, "Mg–O": 1}, "made": {"Ca–O": 1, "Mg–O": 1}}, "gas's_atoms_from_its_centre_Å": "N 0.21 -0.21 -0.47; N -0.21 0.21 0.47", "film's_atoms_within_4_Å_of_that_centre": "Mg -0.92 -2.23 0.67; O -1.74 0.68 -1.82; O 2.62 -0.55 -0.02; O 1.71 1.71 1.27; O -1.55 -1.96 -1.28; Ca -0.43 2.56 1.19; O -2.52 -1.05 1.32; O 1.11 -2.82 0.44; O -0.67 2.85 -0.99; Si -1.99 -0.82 -2.34; Si 2.95 0.71 1.00; Si -0.99 2.04 -2.35; O -0.60 -1.77 2.74; Si 2.52 -2.19 -0.02; Si -2.16 -1.10 2.90; O 0.18 1.79 -3.42; O 1.57 -1.29 -3.41"}}, "barrier_to_diffusion_eV": {"r²SCAN+rVV10": 1.43, "rev-vdW-DF2": 1.44, "PBE0-D3(BJ)": 1.42, "r²SCAN": 1.42}, "the_step_across_that_top_in_r²SCAN+rVV10": {"gas's_move_Å": 2.5, "film's_largest_move_Å": 1.6, "smallest_ring_found_that_the_gas_passes_through": "CaMgSi₄O₆", "top_above_the_minima_on_its_two_sides,_at_the_relaxations'_settings_eV": [0.5, 0.45]}}, "cell 4": {"search": "The potential tried 72 windows and relaxed 85 hops among 63 sites, in 59,331 force calls. The path repeats after 15.5 Å. DFT was run at 5 of its 9 tops, and at 3 of rival paths.", "highest_top": {"energy_above_the_free_gas_eV": {"r²SCAN+rVV10": 1.92, "rev-vdW-DF2": 2.07, "PBE0-D3(BJ)": 1.99, "r²SCAN": 2.22}, "r²SCAN+rVV10": {"it_is": "a converged saddle", "zero-point_energy_above_the_free_gas's_eV": 0.07, "gas's_wavenumbers_per_cm": [220, 270, 300, 340, 2440], "gas's_bonds_Å": [1.115], "nearest_contacts_Å": "N···Mg 2.38, N···O 2.53, N···O 2.53, N···O 2.54, N···O 2.54, N···O 2.64", "gas's_Bader_charge": -0.13, "from_its_centre_to_the_untouched_film's_nearest_atom_Å": 1.74, "film's_largest_move_Å": "O 0.96", "film's_strain_energy_eV": 0.76, "film's_bonds_changed": {"broken": {"Ca–O": 2}}, "gas's_atoms_from_its_centre_Å": "N 0.39 -0.18 -0.36; N -0.39 0.18 0.36", "film's_atoms_within_4_Å_of_that_centre": "Mg -0.05 1.46 -2.03; O 0.73 2.46 -0.36; O -2.19 -1.26 -0.67; O 1.80 -1.26 1.46; O -1.86 1.41 -1.31; O -0.33 -2.65 0.76; Si 0.41 -1.90 2.03; O -0.53 -0.79 2.69; Si -1.34 -2.62 -0.54; Si -2.87 0.24 -0.88; O 3.04 0.00 -0.64; O -0.67 2.27 2.13; Mg -2.45 -0.41 2.04; O -0.27 -2.70 -1.78; O 0.90 0.16 -3.13; Si 0.19 3.11 1.05; Mg 2.64 1.95 -0.51; Si 3.14 -1.04 0.59; O -3.53 0.43 0.57"}}, "barrier_to_diffusion_eV": {"r²SCAN+rVV10": 1.79, "rev-vdW-DF2": 1.81, "PBE0-D3(BJ)": 1.8, "r²SCAN": 1.78}, "the_step_across_that_top_in_r²SCAN+rVV10": {"gas's_move_Å": 2.0, "film's_largest_move_Å": 0.8, "smallest_ring_found_that_the_gas_passes_through": "Mg₂Si₄O₆", "top_above_the_minima_on_its_two_sides,_at_the_relaxations'_settings_eV": [0.14, 0.16]}}, "cell 5": {"search": "The potential tried 71 windows and relaxed 28 hops among 40 sites, in 23,717 force calls. The path repeats after 10.9 Å. DFT was run at 1 of its 3 tops, and at 0 of rival paths.", "highest_top": {"energy_above_the_free_gas_eV": {"r²SCAN+rVV10": 1.64, "rev-vdW-DF2": 1.8, "PBE0-D3(BJ)": 1.8, "r²SCAN": 1.94}, "r²SCAN+rVV10": {"it_is": "a converged saddle", "zero-point_energy_above_the_free_gas's_eV": 0.06, "gas's_wavenumbers_per_cm": [160, 240, 280, 330, 2430], "gas's_bonds_Å": [1.116], "nearest_contacts_Å": "N···O 2.43, N···O 2.55, N···O 2.63, N···O 2.66, N···Ca 2.66, N···Ca 2.75", "gas's_Bader_charge": -0.07, "from_its_centre_to_the_untouched_film's_nearest_atom_Å": 2.17, "film's_largest_move_Å": "Ca 2.03", "film's_strain_energy_eV": 0.94, "part_of_that_which_stays_once_the_film_is_relaxed_without_the_gas_eV": 0.35, "film's_bonds_changed": {"broken": {"Ca–O": 1, "Mg–O": 1}, "made": {"Ca–O": 3}}, "gas's_atoms_from_its_centre_Å": "N -0.19 -0.49 0.18; N 0.19 0.49 -0.18", "film's_atoms_within_4_Å_of_that_centre": "O -2.32 0.91 -0.16; O 1.64 0.01 -2.06; O -0.71 -1.26 -2.28; Ca -1.79 0.68 1.96; Ca 2.65 -0.69 0.17; O 0.30 0.58 2.74; Si 0.94 -1.36 -2.42; O 1.55 -1.68 1.98; O 0.14 2.82 1.11; O 1.47 -2.40 -1.21; O 2.59 1.55 1.05; Si 0.56 -0.97 3.05; O -0.95 -1.59 2.78; Mg 1.39 2.11 2.57; Si -3.48 1.24 -1.12; Si -2.06 -2.11 -2.59; O -3.02 -2.22 -1.28"}}, "barrier_to_diffusion_eV": {"r²SCAN+rVV10": 2.03, "rev-vdW-DF2": 2.07, "PBE0-D3(BJ)": 2.13, "r²SCAN": 2.05}, "the_step_across_that_top_in_r²SCAN+rVV10": {"gas's_move_Å": 6.9, "film's_largest_move_Å": 0.1, "smallest_ring_found_that_the_gas_passes_through": "Ca₂MgSi₄O₇", "top_above_the_minima_on_its_two_sides,_at_the_relaxations'_settings_eV": [1.71, 1.78]}}}, "notes_on_the_results": {"doubts": ["The search in cell 1 stopped at its limit, so a lower path is more likely to have been missed there.", "The search in cell 2 stopped at its limit, so a lower path is more likely to have been missed there."]}, "run_times": ["r²SCAN+rVV10 relaxation and vibrations of the free gas, in VASP (2 atoms): 443 s on 16 vCPUs (Intel Xeon).", "single points in r²SCAN+rVV10, then rev-vdW-DF2, then r²SCAN, then PBE0-D3(BJ), in VASP, 16 runs (2 to 112 atoms): 156 to 2,425 s each on 16 vCPUs (AMD EPYC, Intel Xeon).", "r²SCAN+rVV10 relaxation of the film alone, in VASP, 12 runs (110 atoms): 193 to 1,309 s each on 16 vCPUs (AMD EPYC, Intel Xeon).", "the search for sites and paths with the learned potential PET-MAD-S 1.6, 5 runs (112 atoms): 2,492 to 10,632 s each on 16 vCPUs (Intel Xeon).", "r²SCAN+rVV10 relaxation of the gas at a site, in VASP, 13 runs (112 atoms): 308 to 550 s each on 16 vCPUs (AMD EPYC, Intel Xeon).", "r²SCAN+rVV10 search for the saddle at a top, in VASP, 24 runs (112 atoms): 438 to 3,690 s each on 16 vCPUs (AMD EPYC, Intel Xeon).", "r²SCAN+rVV10 relaxations from both sides of the highest top, in VASP, 7 runs (112 atoms): 1,000 to 4,032 s each on 16 vCPUs (AMD EPYC).", "single points in r²SCAN+rVV10, in VASP, 10 runs (110 atoms): 225 to 545 s each on 16 vCPUs (AMD EPYC, Intel Xeon).", "r²SCAN+rVV10 vibrations of the gas in the held film, in VASP, 10 runs (112 atoms): 585 to 1,097 s each on 16 vCPUs (AMD EPYC, Intel Xeon)."]}